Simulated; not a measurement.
{"formula": "Co3InSnS2", "space_group": "R-3m", "property": "elastic stiffness", "method": {"name": "r²SCAN, from the stresses under strains of about 1% with the atoms relaxed, at 0 K", "program": "dft", "known_error": "In our tests of r²SCAN on semiconductors and insulators without moments, the bulk modulus was typically 6% from the measured one (167 crystals), and the shear modulus 4%, mostly too high (57)."}, "notes": ["The constants are the independent ones, in Voigt's notation, with x along a and y in the plane of a and b.", "The first three moduli are a polycrystal's, as Hill's means of Reuss's and Voigt's bounds, and they give the sound speeds and the Debye temperature. The hydrostatic bulk modulus is a single crystal's, in the limit of zero pressure. The minimum conductivity is Cahill's estimate of what vibrations alone would carry in the same solid fully disordered, at high temperature, and isn't the crystal's.", "An elastically stable crystal can still have unstable vibrations.", "The values leave out spin–orbit coupling.", "The remaining notes are on the crystal's structure and ground state.", "r²SCAN puts the magnetic metals Cr, Fe and Co too low in energy beside many of their compounds, so this crystal's energy above the hull may be too high."], "caution": "The crystal's structure or ground state is in some doubt; see the notes after the results.", "values": {"bulk_modulus_GPa": 113, "shear_modulus_GPa": 72.0, "young_modulus_GPa": 178, "poisson_ratio": 0.24, "elastically_stable": true, "elastic_constants_GPa": {"C11": 230, "C12": 69.7, "C13": 61.3, "C33": 183, "C44": 68.4, "C14": -15.0}, "density_g_per_cm3": 7.32, "hydrostatic_bulk_modulus_GPa": 113, "bulk_modulus_bounds_GPa": [113, 114], "shear_modulus_bounds_GPa": [70.5, 73.5], "universal_anisotropy_index": 0.23, "bulk_over_shear_modulus": 1.58, "young_moduli_along_x_y_z_GPa": [193, 193, 158], "linear_compressibilities_along_x_y_z_per_TPa": [2.57, 2.57, 3.74], "longitudinal_sound_speed_km_per_s": 5.35, "transverse_sound_speed_km_per_s": 3.14, "mean_sound_speed_km_per_s": 3.48, "debye_temperature_K": 416, "minimum_lattice_thermal_conductivity_W_per_m_K": 1.0}, "structure": {"cell": {"a": 5.252, "c": 13.528}, "sites": [["Co", "9d", 0.5, 0, 0.5], ["In", "3a", 0, 0, 0], ["Sn", "3b", 0, 0, 0.5], ["S", "6c", 0, 0, 0.279]], "relaxed_in": "r²SCAN", "starting_structure": "a calculated one from the Materials Project"}, "ground_state": {"method": "r²SCAN", "program": "dft", "energy_above_hull_meV_per_atom": 34, "magnetic_order": "none"}, "notes_on_the_results": {"notes": ["The remaining notes are on the crystal's structure and ground state.", "In r²SCAN, a gap as narrow as this crystal's is often half the real one, or less."]}, "run_times": {"this_property": ["r²SCAN relaxation in a fixed cell for the elastic constants, 4 runs (7 atoms, 13×13×13 k-mesh, 3 steps): 61 to 84 s each on 16 vCPUs (AMD EPYC), summing to 5.0 min."]}}